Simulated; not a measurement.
{"series": "Sn on In's site in different crystals", "what_changes": "the host, in order of its band gap", "about": "These values are gathered from the members' own records, and the series may have further members that aren't given here. A pair of members is compared in the methods that have both. The methods disagree on it if two put it in opposite orders, each by more than any stated margin, and it's otherwise too close to tell if one is within that margin. Signs are counted likewise. A percentage is null where the mean size is within the margin. Agreement between methods doesn't show that they're right.", "quantities": [{"quantity": "the donor level, at which it stops being positive, in eV below the conduction-band bottom", "methods_and_checks": ["Each member is one guest atom in a supercell at one k-point, corrected for the cell's size, and usually by a larger cell in r²SCAN, which in narrow gaps has four. With VASP its structures were searched for in PBEsol and relaxed in r²SCAN, with rVV10 where that is named. The hybrids HSE06 and DD-RSH-CAM, in our DFT code, start mainly from those and from each other's, and r²SCAN's levels are set against HSE06's band edges, so the three aren't independent. Spin–orbit coupling is left out. Where an element has several sites, members may be on different ones. A value that isn't settled is left out, and the members' own records have further doubts. On 104 measured levels r²SCAN was 14% of the gap off on average, which passed our mark. It missed on 3d metals on a site and in Ge. On 105 measured levels HSE06 was 13% of the gap off on average, which passed our mark. It missed on 3d metals on a site, on interstitials and in Ge. On 98 measured levels DD-RSH-CAM was 16% of the gap off on average, which passed our mark. It missed on 3d metals on a site, on interstitials, in Ge, on single acceptors, on interstitial hydrogen and on 3d metals. The tests of the method as it's run here weren't blind: the calculation, and our rules for which values count, were refined after results on those cases had been seen, though nothing was fitted to them. In earlier blind tests against measurement, all three passed our mark on hydrogen and missed it on single donors, and r²SCAN passed it on 3d metals and missed it on single acceptors. A level in the gap is never negative, so the tally of signs says nothing here."], "members": [{"member": "InN (P6_3mc)", "note": "A hydrogen-like model gives it in each method.", "r²SCAN": 0.01, "HSE06": 0.0, "DD-RSH-CAM": 0.0}, {"member": "InSb (F-43m)", "note": "A hydrogen-like model gives it in each method.", "r²SCAN+rVV10": 0.0, "HSE06": 0.0, "DD-RSH-CAM": 0.0}, {"member": "InAs (F-43m)", "note": "A hydrogen-like model gives it in each method.", "r²SCAN+rVV10": 0.0, "HSE06": 0.0, "DD-RSH-CAM": 0.0}, {"member": "In3AlAs4 (P-43m)", "note": "A hydrogen-like model gives it in each method.", "r²SCAN+rVV10": 0.0, "HSE06": 0.0, "DD-RSH-CAM": 0.0}, {"member": "InP (F-43m)", "note": "A hydrogen-like model gives it in each method.", "r²SCAN+rVV10": 0.01, "HSE06": 0.0, "DD-RSH-CAM": 0.0}, {"member": "In2O3 (Ia-3)", "note": "A hydrogen-like model gives it in each method.", "r²SCAN": 0.03, "HSE06": 0.03, "DD-RSH-CAM": 0.03}, {"member": "ZnInGaO4 (R3m)", "note": "A hydrogen-like model gives it in each method.", "r²SCAN": 0.03, "HSE06": 0.03, "DD-RSH-CAM": 0.03}, {"member": "InAl3As4 (P-43m)", "note": "A spread carrier makes it less sure in DD-RSH-CAM.", "r²SCAN": 0.18, "HSE06": 0.13, "DD-RSH-CAM": 0.18}, {"member": "InAlP2 (P-4m2)", "note": "It isn't settled in r²SCAN and DD-RSH-CAM.", "HSE06": 0.16}, {"member": "InAl3P4 (P-43m)", "note": "A hydrogen-like model gives it in HSE06. It isn't settled in r²SCAN and DD-RSH-CAM.", "HSE06": 0.08}, {"member": "InAl7N8 (Cm)", "note": "It is (+1/−1) in DD-RSH-CAM. It isn't settled in r²SCAN and HSE06.", "DD-RSH-CAM": 0.23}], "agreement": {"margin": 0.05, "all methods": {"on_each_member's_sign": {"agree": 1, "disagree": 0, "too_close_to_tell": 7}, "on_each_pair's_order": {"agree": 7, "disagree": 0, "too_close_to_tell": 21}}, "DD-RSH-CAM against HSE06": {"on_each_member's_sign": {"agree": 1, "disagree": 0, "too_close_to_tell": 7}, "on_each_pair's_order": {"agree": 7, "disagree": 0, "too_close_to_tell": 21}, "mean_difference": 0.00625, "mean_absolute_difference_as_percent_of_the_mean_size": null, "mean_absolute_difference_in_changes_between_members_as_percent_of_their_mean_size": null}, "r²SCAN against HSE06": {"on_each_member's_sign": {"agree": 1, "disagree": 0, "too_close_to_tell": 3}, "on_each_pair's_order": {"agree": 3, "disagree": 0, "too_close_to_tell": 3}, "mean_difference": 0.015, "mean_absolute_difference_as_percent_of_the_mean_size": null, "mean_absolute_difference_in_changes_between_members_as_percent_of_their_mean_size": 41.0}, "r²SCAN+rVV10 against HSE06": {"on_each_member's_sign": {"agree": 0, "disagree": 0, "too_close_to_tell": 4}, "on_each_pair's_order": {"agree": 0, "disagree": 0, "too_close_to_tell": 6}, "mean_difference": 0.0025, "mean_absolute_difference_as_percent_of_the_mean_size": null, "mean_absolute_difference_in_changes_between_members_as_percent_of_their_mean_size": null}}}, {"quantity": "the acceptor level, at which it turns negative, in eV above the valence-band top", "methods_and_checks": ["Each member is one guest atom in a supercell at one k-point, corrected for the cell's size, and usually by a larger cell in r²SCAN, which in narrow gaps has four. With VASP its structures were searched for in PBEsol and relaxed in r²SCAN, with rVV10 where that is named. The hybrids HSE06 and DD-RSH-CAM, in our DFT code, start mainly from those and from each other's, and r²SCAN's levels are set against HSE06's band edges, so the three aren't independent. Spin–orbit coupling is left out. Where an element has several sites, members may be on different ones. A value that isn't settled is left out, and the members' own records have further doubts. On 104 measured levels r²SCAN was 14% of the gap off on average, which passed our mark. It missed on 3d metals on a site and in Ge. On 105 measured levels HSE06 was 13% of the gap off on average, which passed our mark. It missed on 3d metals on a site, on interstitials and in Ge. On 98 measured levels DD-RSH-CAM was 16% of the gap off on average, which passed our mark. It missed on 3d metals on a site, on interstitials, in Ge, on single acceptors, on interstitial hydrogen and on 3d metals. The tests of the method as it's run here weren't blind: the calculation, and our rules for which values count, were refined after results on those cases had been seen, though nothing was fitted to them. In earlier blind tests against measurement, all three passed our mark on hydrogen and missed it on single donors, and r²SCAN passed it on 3d metals and missed it on single acceptors. A level in the gap is never negative, so the tally of signs says nothing here."], "members": [{"member": "InN (P6_3mc)", "note": "None is counted, though there may be one, in each method."}, {"member": "InSb (F-43m)", "note": "None was found in each method."}, {"member": "InAs (F-43m)", "note": "None was found in each method."}, {"member": "In3AlAs4 (P-43m)", "note": "None was found in each method."}, {"member": "InP (F-43m)", "note": "None was found in each method."}, {"member": "In2O3 (Ia-3)", "note": "None is counted, though there may be one, in each method."}, {"member": "ZnInGaO4 (R3m)", "note": "None is counted, though there may be one, in each method."}, {"member": "InAl3As4 (P-43m)", "note": "A spread carrier makes it less sure in DD-RSH-CAM. None was found in r²SCAN.", "HSE06": 2.08, "DD-RSH-CAM": 2.17}, {"member": "InAlP2 (P-4m2)", "note": "None is counted, though there may be one, in r²SCAN. It isn't settled in DD-RSH-CAM.", "HSE06": 2.17}, {"member": "InAl3P4 (P-43m)", "note": "None is counted, though there may be one, in r²SCAN and HSE06. It isn't settled in DD-RSH-CAM."}, {"member": "InAl7N8 (Cm)", "note": "It is (+1/−1) in DD-RSH-CAM. None is counted, though there may be one, in r²SCAN. It isn't settled in HSE06.", "DD-RSH-CAM": 4.98}]}, {"quantity": "formation energy from the elements at 0 K, with the Fermi level in mid-gap, in eV", "methods_and_checks": ["The guest comes from its element at 0 K, and any atom that it replaces returns to its own, so no compound limits their chemical potentials. The Fermi level is in the middle of HSE06's gap, and each method has its own lowest charge there. The elements have r²SCAN's structures and magnetic orders in each method, but for weak moments and moves worth under 0.05 eV, and any change that r²SCAN found in a larger supercell is added in each. Unless it's noted otherwise, the r²SCAN and rev-vdW-DF2 values are VASP's, shifted by our DFT code's difference from it on single points in r²SCAN. The HSE06 value comes from the same code and supercells as its levels, with no dispersion forces. The rev-vdW-DF2 value comes from single points in VASP on r²SCAN's structures and spins, at each charge within 0.5 eV of the lowest in r²SCAN. HSE06's and rev-vdW-DF2's formation energies haven't been checked against measurements."], "members": [{"member": "InN (P6_3mc)", "r²SCAN": -1.1, "HSE06": -1.16, "rev-vdW-DF2": -1.21}, {"member": "InSb (F-43m)", "r²SCAN+rVV10": 0.36, "HSE06": 0.38, "rev-vdW-DF2": 0.17}, {"member": "InAs (F-43m)", "r²SCAN+rVV10": 0.24, "HSE06": 0.18, "rev-vdW-DF2": 0.03}, {"member": "In3AlAs4 (P-43m)", "r²SCAN+rVV10": 0.41, "HSE06": 0.37, "rev-vdW-DF2": 0.21}, {"member": "InP (F-43m)", "r²SCAN+rVV10": 0.5, "HSE06": 0.46, "rev-vdW-DF2": 0.34}, {"member": "In2O3 (Ia-3)", "r²SCAN": -1.37, "HSE06": -1.42, "rev-vdW-DF2": -1.52}, {"member": "ZnInGaO4 (R3m)", "r²SCAN": -0.9, "HSE06": -1.03, "rev-vdW-DF2": -1.09}, {"member": "InAl3As4 (P-43m)", "r²SCAN": 0.77, "HSE06": 0.69, "rev-vdW-DF2": 0.53}, {"member": "InAlP2 (P-4m2)", "r²SCAN": 0.79, "HSE06": 0.72, "rev-vdW-DF2": 0.6}, {"member": "InAl3P4 (P-43m)", "r²SCAN": 0.61, "HSE06": 0.55, "rev-vdW-DF2": 0.42}, {"member": "InAl7N8 (Cm)", "r²SCAN": 0.06, "HSE06": 0.01, "rev-vdW-DF2": -0.08}], "agreement": {"margin": 0.1, "all methods": {"on_each_member's_sign": {"agree": 9, "disagree": 0, "too_close_to_tell": 2}, "on_each_pair's_order": {"agree": 50, "disagree": 0, "too_close_to_tell": 5}}, "rev-vdW-DF2 against HSE06": {"on_each_member's_sign": {"agree": 9, "disagree": 0, "too_close_to_tell": 2}, "on_each_pair's_order": {"agree": 50, "disagree": 0, "too_close_to_tell": 5}, "mean_difference": -0.123, "mean_absolute_difference_as_percent_of_the_mean_size": 19.4, "mean_absolute_difference_in_changes_between_members_as_percent_of_their_mean_size": 6.3}, "r²SCAN against HSE06": {"on_each_member's_sign": {"agree": 6, "disagree": 0, "too_close_to_tell": 1}, "on_each_pair's_order": {"agree": 20, "disagree": 0, "too_close_to_tell": 1}, "mean_difference": 0.0714, "mean_absolute_difference_as_percent_of_the_mean_size": 9.0, "mean_absolute_difference_in_changes_between_members_as_percent_of_their_mean_size": 2.6}, "r²SCAN+rVV10 against HSE06": {"on_each_member's_sign": {"agree": 4, "disagree": 0}, "on_each_pair's_order": {"agree": 3, "disagree": 0, "too_close_to_tell": 3}, "mean_difference": 0.03, "mean_absolute_difference_as_percent_of_the_mean_size": 11.5, "mean_absolute_difference_in_changes_between_members_as_percent_of_their_mean_size": 28.2}}}]}